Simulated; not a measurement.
{"formula": "C14H12CoF2O6", "space_group": "P2_1/c", "property": "relaxed structure and formation energy", "method": {"name": "r²SCAN+rVV10", "program": "dft", "known_error": "On molecular and organic crystals with hydrogen in our tests, none with a Hubbard U, it put 14 formation energies 0.1 eV per atom below their measured enthalpies, and made volumes 5% too small, on average. Its competing phases and elements may have used any of our builds. Put on one zero, their energies agreed within 0.13 meV per atom in nine of ten, but about one magnetic run in fifty ended in another state."}, "notes": ["The hull is built from a list of measured and predicted phases of these elements, in the same method. Most of those were relaxed by a learned potential and then loosely by DFT, which in a few left the potential's cell as it was.", "In our tests the cohesive energies of 22 transition metals missed by 0.4 eV per atom on average, and a compound carries its elements' errors in proportion.", "The formation energy leaves out zero-point energy, which matters with so much hydrogen.", "An organic compound can lie far above the hull and still keep, since its bonds change only over high barriers.", "The groups are judged by their atoms' distances, and leave out bonds to metals.", "A label such as H1 counts that element's sites, in the structure's order.", "Our list of phases has no other structure of this formula, so none was compared.", "Without a U, the gap in r²SCAN+rVV10 of a compound with moments on an open d shell can be several times too narrow.", "r²SCAN+rVV10 can choose the wrong magnetic order, or give one to a crystal that really has none."], "caution": "Some of these results are doubtful; see the notes after them.", "values": {"formation_energy_eV_per_atom": -0.544, "energy_above_hull_meV_per_atom": 206, "cohesive_energy_eV_per_atom": 5.11, "band_gap_eV": 1.73, "gap_is_direct": true, "least_direct_gap_eV": 1.73, "density_g_per_cm3": 1.83, "volume_Å3_per_atom": 9.65, "magnetic_order": "ferromagnetic", "kind_of_order_is_decided_in_this_method": false, "net_moment_μB_per_formula_unit": 3.0, "covalent_groups_of_non_metals_per_formula_unit": {"H2O": 2, "C7H4FO2": 2}, "dimensions_of_bonding": 2, "is_polar": false, "nearest_neighbours_Å": {"H–O": 0.98, "H–C": 1.08, "C–O": 1.25, "C–F": 1.35, "C–C": 1.38, "Co–O": 2.04}, "neighbours": {"Co": "6 O (2 at 2.04, 2 at 2.07 and 2 at 2.11 Å) [CoO₆ octahedron, angles 85 to 95°]", "H1 and H2": "1 O at 0.98 Å, facing 1 O at 1.78 to 1.80 Å (O–H···O 156 to 163°)", "H3, H4, H5 and H6": "1 C at 1.08 Å", "C1": "2 O at 1.25 and 1.29 Å (123° apart) and 1 C at 1.48 Å", "C2": "3 C (2 at 1.40 and 1 at 1.48 Å)", "C3, C4, C5 and C6": "1 H at 1.08 Å and 2 C at 1.38 to 1.40 Å (C–C–C 118 to 121°)", "C7": "1 F at 1.35 Å and 2 C at 1.38 and 1.39 Å", "O1": "2 H at 0.98 Å (106° apart) and 1 Co at 2.07 Å", "O2 and O3": "1 C at 1.25 to 1.29 Å and 1 Co at 2.04 to 2.11 Å (C–O–Co 123 to 133°)", "F": "1 C at 1.35 Å"}, "lowest_mixture_of_other_formulas": [{"formula": "CoF2·4H2O", "space_group": "Pca2_1", "share_of_atoms": 0.429, "formation_energy_eV_per_atom": -1.322, "structure_is_by_analogy": true}, {"formula": "C", "share_of_atoms": 0.4}, {"formula": "H2O", "space_group": "R-3", "share_of_atoms": 0.171, "formation_energy_eV_per_atom": -1.067, "structure_is_from": "the Materials Project"}], "energy_above_that_mixture_meV_per_atom": 206}, "structure": {"cell": {"a": 14.694, "b": 6.581, "c": 7.099, "beta": 100.21}, "sites": [["Co", "2a", 0, 0, 0], ["H", "4e", 0.0307, 0.1444, 0.401], ["H", "4e", 0.0737, 0.1312, 0.6192], ["H", "4e", 0.2071, 0.1212, 0.9128], ["H", "4e", 0.252, 0.0198, 0.392], ["H", "4e", 0.3717, 0.1694, 0.0774], ["H", "4e", 0.4158, 0.5285, 0.0645], ["C", "4e", 0.1251, 0.7327, 0.2856], ["C", "4e", 0.2208, 0.7022, 0.3894], ["C", "4e", 0.2536, 0.5072, 0.442], ["C", "4e", 0.2789, 0.63, 0.933], ["C", "4e", 0.3441, 0.4793, 0.5339], ["C", "4e", 0.3692, 0.6553, 0.0272], ["C", "4e", 0.3996, 0.6495, 0.5742], ["O", "4e", 0.0662, 0.2216, 0.5081], ["O", "4e", 0.0681, 0.5828, 0.2737], ["O", "4e", 0.1037, 0.5972, 0.7116], ["F", "4e", 0.4874, 0.6241, 0.6666]], "relaxed_in": "r²SCAN+rVV10", "before_relaxation": {"source": "a measured one from the Crystallography Open Database", "space_group": "P2_1/c", "cell": {"a": 14.866, "b": 6.604, "c": 7.308, "beta": 100.94}, "sites": [["Co", "2a", 0, 0, 0], ["H", "4e", 0.0482, 0.1556, 0.413], ["H", "4e", 0.0729, 0.1414, 0.6071], ["H", "4e", 0.2203, 0.0873, 0.9217], ["H", "4e", 0.2509, 0.0139, 0.4063], ["H", "4e", 0.3725, 0.119, 0.072], ["H", "4e", 0.4021, 0.5173, 0.0633], ["C", "4e", 0.1247, 0.7394, 0.2934], ["C", "4e", 0.2209, 0.7167, 0.3984], ["C", "4e", 0.2568, 0.5273, 0.4486], ["C", "4e", 0.2751, 0.6134, 0.9404], ["C", "4e", 0.3473, 0.5078, 0.5391], ["C", "4e", 0.3654, 0.6311, 0.0332], ["C", "4e", 0.3985, 0.6794, 0.5786], ["O", "4e", 0.0671, 0.2201, 0.5136], ["O", "4e", 0.0708, 0.5875, 0.2851], ["O", "4e", 0.1019, 0.5944, 0.7171], ["F", "4e", 0.4867, 0.6606, 0.6685]]}}, "measured": ["Measured at 290 K: a = 14.866 Å, b = 6.604 Å, c = 7.308 Å and β = 100.94° (Zhou and Zhang, Acta Crystallographica E, 2009; COD 2221878). The relaxed volume is 4.1% smaller. In the measured cell, the relaxed fractional coordinates put every atom but H within 0.25 Å of its measured place, and every H within 0.34 Å. A measured place of H is often rough, above all where it was found with X-rays, which hardly see H and put it too near the atom that it is bonded to."], "notes_on_the_results": {"notes": ["DFT reaches this structure both by itself and after a learned potential has taken the relaxation's first steps. No distortion of lower symmetry was looked for, except any that an order of spins or orbitals brings, so the crystal may be unstable against one.", "The strongest bonds, judged by their lengths, form layers, and the shortest contact between those is H–F at 2.39 Å. Between atoms other than H it is F–F at 2.95 Å.", "The formation energy is relative to ferromagnetic fcc Co (lower in r²SCAN+rVV10 than its usual form), H₂ molecules, graphite, O₂ molecules and F₂ molecules.", "The magnetic order is undecided, since the lowest states are too close to rank with confidence.", "The band gap is direct, at the zone-boundary point k = (0.5, 0, 0). Both edges of the gap belong to the minority spin. Here k is in the reciprocal axes of the conventional cell."]}, "run_times": {"relaxation_and_ground_state": ["The learned potential PET-OMat, first guess at the structure, which DFT may not use (70 atoms): 91 s on 4 vCPUs (AMD EPYC).", "r²SCAN+rVV10 single point, 19 runs: from 9 s (70 atoms, 12 k-points, light settings) to 39 s (140 atoms, 9 k-points, spin-polarised, light settings) on 16 vCPUs, summing to 7.6 min.", "r²SCAN+rVV10 relaxation, 5 runs (spin-polarised): from 31 s (70 atoms, 18 k-points, 2 steps) to 90 s (70 atoms, 12 k-points, 15 steps) on 16 vCPUs (AMD EPYC), summing to 4.8 min.", "r²SCAN+rVV10 single point with band energies, 2 runs (70 atoms, 60 k-points, spin-polarised): 69 s (bands at 14 k-points) and 1.7 min (bands at 88 k-points) on 16 vCPUs (AMD EPYC).", "Together these used 4.2 vCPU-hours."]}}